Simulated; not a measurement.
{"formula": "Pd5Au6Zn", "space_group": "Cmmm", "property": "orbital make-up of the electronic states", "method": {"name": "r²SCAN, with Löwdin's projections of the states", "program": "our DFT code", "known_error": "In our tests on 61 crystals, our DFT code and VASP agreed within 0.05 eV on a centre and 1 point on a share nine times in ten, but another choice of orbitals often changes a share by 10 to 60% of itself, and typically moves a centre by 0.1 eV, or by 0.3 for an early metal's d and 0.7 for a metal's p."}, "notes": ["Our DFT code projects the states on free atoms' orbitals, made orthogonal by Löwdin's method, and our own script averages over energy, so counts and shares are approximate.", "A shell's centre is the mean energy of the middle 80% of its filled states, over all its element's atoms, and its marks are the means around their 10% and 90% points. Its count includes its share of the bonds, so a formally empty shell has one too.", "In our tests against measurement (in arXiv:1505.05245 and arXiv:2007.11150), r²SCAN put the d states of Zn and Cd 1.6 to 3.2 eV too high.", "Energies are from the Fermi level, and states are counted down to −12 eV, or −17 for Zn 3d. A shell may have gaps between its marks, so its centre is a mean and needn't be a level. Weight in a distant band can pull a mark far out, and the centre too.", "Densities of states are of both spins, and are converged to about 5%, except beside narrow peaks and in dips. Those at the Fermi level are averaged over about 0.1 eV, so beside a steep edge they take in its tail.", "The rest of the states lies in shells that aren't named, such as most elements' outer s, or in no orbital, as between the atoms. Most metals' empty p shells aren't projected on, so their neighbours' counts and shares take in part of that weight.", "These states are calculated without spin–orbit coupling, which would split Au 5d."], "structure": {"cell": {"a": 4.027, "b": 11.992, "c": 7.975}, "sites": [["Pd", "2a", 0, 0, 0], ["Pd", "4i", 0, 0.3328, 0], ["Pd", "4j", 0, 0.3397, 0.5], ["Au", "4l", 0, 0.5, 0.2484], ["Au", "8n", 0, 0.1666, 0.2526], ["Zn", "2d", 0, 0, 0.5]], "relaxed_in": "r²SCAN", "starting_structure": "a calculated one from the Alexandria database"}, "values": {"filled_shells": {"Pd 4d": {"electrons_per_atom": 9.5, "centre_eV": -2.22, "lower_mark_eV": -4.9, "upper_mark_eV": -0.8}, "Au 5d": {"electrons_per_atom": 9.7, "centre_eV": -4.26, "lower_mark_eV": -5.9, "upper_mark_eV": -1.7}, "Zn 3d": {"electrons_per_atom": 10.0, "centre_eV": -7.43, "lower_mark_eV": -7.6, "upper_mark_eV": -6.5}}, "states_at_the_fermi_level_per_eV_per_atom": 0.37, "mean_states_per_eV_per_atom_in_ranges_from_the_fermi_level": {"−1.5 to 0 eV": 1.3, "−0.3 to 0 eV": 0.37, "0 to 0.3 eV": 0.37, "0 to 1.5 eV": 0.29}, "shares_at_the_fermi_level_percent": {"Pd 4d": 48, "Au 5d": 15, "the rest": 37}, "states_at_the_fermi_level_per_eV_per_atom_of_its_element": {"Pd 4d": 0.43, "Au 5d": 0.12, "Zn 3d": 0.003}}, "ground_state": {"method": "r²SCAN", "program": "our DFT code", "energy_above_hull_meV_per_atom": 29, "magnetic_order": "none"}, "notes_on_the_results": {"notes": ["Within 1.5 eV of the Fermi level the density of states, per eV and atom and averaged over about 0.1 eV, is highest (1.92) at −0.90 eV. Within 1.5 eV of the Fermi level it is lowest (0.24) at +0.90 eV."]}, "run_times": {"this_property": ["Our DFT code, r²SCAN single point with density of states (12 atoms, 405 k-points, 2,601-point k-mesh for the density of states): 74 s on 16 vCPUs (Intel Xeon)."]}}